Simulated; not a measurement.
{"material": "amorphous Hf₉₄La₆ oxide", "family": "amorphous high-κ oxides", "design": {"base": "Hf", "second": "La", "second_percent": 6, "third": null, "third_percent": 0, "fourth": null, "fourth_percent": 0, "nitrogen": 0}, "nominal_atomic_percent": {"Hf": 31.65, "La": 2.02, "O": 66.33}, "method": "The learned potential PET-MAD-S 1.6 cooled 6 melts of about 101 atoms (starting temperature 4400 to 4500 K) at 96 to 99 K/ps, with its pressure corrected to DFT's, to 45% of their starting temperature, and then to 300 K in a few ps. r²SCAN+rVV10 then relaxed each glass's atoms and volume at 0 K. Springs kept the hot anions from pairing. So fast a quench leaves more disorder than a real glass has, and the composition may really crystallise or unmix. VASP then calculated the cells in r²SCAN+rVV10 at one k-point, without spin. A cell counts as relaxed if no force is over 0.15 eV/Å. A learned potential proposes how the ions follow a strain or a field, and directions in which it slides are pinned. That can leave one cell's modulus a fifth too high. The moduli are Voigt's averages, an upper bound. Neighbours are counted within 1.32 times the cation's usual distance to its three nearest anions, and their means are over the cations. The mean bond length averages each kind of bond's median. The formation energy is from the elements' crystals and molecules, whose runs had their own cutoff and k-meshes, with no correction. The electrons' responses are plain r²SCAN's. The spectrum is of independent electrons on a finer mesh, with the empty bands raised by HSE06's shift. Tauc's line is fitted where α is 30,000 to 200,000 per cm, and no gap is given where it ends well below the cells' lowest transitions. The index is at 633 nm, from ε∞ in a finite field, with that spectrum's dispersion.", "check_against_measurements": {"summary": "Against measurements on dense films and bulk glasses of oxides and oxynitrides, this method's mean error, and its root-mean-square error in a change, were: density 1% low and 5% (45 cases); Young's modulus 18% low and 21% (29 cases); index 1% high and 3% (34 cases); dielectric constant κ 3% low and 37% (76 cases); Tauc gap 13% low and 23% (31 cases, and 1 with no value). Over amorphous materials of all sorts, they were 1% high and 2% for 50 bond lengths, and 1% high and 13% for 53 coordination numbers. No formation energy or thermal conductivity was compared.", "properties": {"density": {"bar": "met", "least_change_taken_as_resolved": "12%"}, "Young's modulus": {"bar": "missed, with an error in a change of 21% (23% among films), against a bar of 11% and 64% for predicting no change", "least_change_taken_as_resolved": "26%"}, "refractive index": {"bar": "missed, with an error in a change of 4.1% among films, against a bar of 3.5% and 19% for predicting no change", "least_change_taken_as_resolved": "7%"}, "dielectric constant κ": {"bar": "missed, with an error in a change of 37% (45% among films), against a bar of 15% and 90% for predicting no change", "least_change_taken_as_resolved": "57%"}, "Tauc gap": {"bar": "missed, with an error in a change of 23%, against a bar of 9% and 39% for predicting no change", "least_change_taken_as_resolved": "26%"}, "mean bond length": {"bar": "missed, with an error in a change of 2.7% among films, against a bar of 2% and 22% for predicting no change", "least_change_taken_as_resolved": "4%"}, "mean coordination number": {"bar": "missed, with an error in a change of 13% (15% among films), against a bar of 10% and 69% for predicting no change", "least_change_taken_as_resolved": "17%"}}}, "density_g_per_cm3": {"mean": 9.193, "standard_error": 0.067, "cells": 6}, "youngs_modulus_gpa": {"mean": 139.525, "standard_error": 3.181, "cells": 5}, "refractive_index": {"mean": 2.081, "standard_error": 0.009, "cells": 4}, "static_dielectric_constant": {"mean": 18.562, "standard_error": 0.312, "cells": 4}, "tauc_gap_ev": {"mean": 5.408, "standard_error": 0.079, "cells": 4}, "mean_coordination": {"mean": 6.446, "standard_error": 0.082, "cells": 6}, "mean_bond_length_angstrom": {"mean": 2.13, "standard_error": 0.006, "cells": 6}, "formation_energy_ev_per_atom": {"mean": -3.733, "standard_error": 0.006, "cells": 6}, "reuss_lower_bound_on_youngs_modulus_gpa": 113.234, "neighbours": {"Hf": {"O": {"number": 6.38, "median_distance_angstrom": 2.103}}, "La": {"O": {"number": 7.5, "median_distance_angstrom": 2.504}}, "O": {"Hf": {"number": 3.047, "median_distance_angstrom": 2.103}, "La": {"number": 0.224, "median_distance_angstrom": 2.504}}}, "spectrum": {"note": "Near and below the gap it includes the defect states that so fast a quench leaves.", "photon_energy_ev": [4.4, 4.9, 5.4, 5.9, 6.4, 6.9, 7.4, 7.9, 8.4], "epsilon_2": [0.0, 0.0, 0.042, 0.327, 1.073, 2.465, 4.072, 5.025, 5.514]}, "notes_on_the_results": {"remarks": ["Cell 1 gave no elastic constants. They came out unstable, which this method's noise can cause.", "HSE06's highest filled and lowest empty levels at Γ, which may be a defect's, lie 5.14, 5.38, 5.11, 5.38 eV apart in the cells. It puts the six levels on each side of the gap 1.11 eV further apart, on average, than r²SCAN does.", "Tauc's line is fitted to the cells' mean r²SCAN spectrum of independent electrons, raised by that much, where α is 30,000 to 200,000 cm⁻¹. α first reaches 10,000 cm⁻¹ at 5.60 eV and 100,000 cm⁻¹ at 6.30 eV.", "The cells' own indices are 2.078, 2.067, 2.108, 2.069, and those cells' mean density is 9.173 g/cm³."]}, "run_times": ["melt and quench on the learned potential PET-MAD-S 1.6 (with VASP's single points, to correct its pressure), 6 runs (101 atoms): 5,408 to 8,003 s each on 4 vCPUs (AMD EPYC, Intel Xeon).", "r²SCAN+rVV10 relaxation in VASP, 6 runs (101 atoms): 375 to 3,070 s each on 16 vCPUs (AMD EPYC, Intel Xeon).", "r²SCAN response to a field in VASP, 4 runs (101 atoms): 1,286 to 3,532 s each on 16 vCPUs (AMD EPYC, Intel Xeon).", "r²SCAN+rVV10 force constants in VASP, 4 runs (101 atoms): 771 to 1,307 s each on 16 vCPUs (AMD EPYC, Intel Xeon).", "r²SCAN+rVV10 elastic constants in VASP, with no result: 1,615 s on 16 vCPUs (AMD EPYC).", "HSE06 levels in VASP, 4 runs (101 atoms): 266 to 381 s each on 16 vCPUs (AMD EPYC, Intel Xeon).", "r²SCAN optical spectrum in VASP, 4 runs (101 atoms): 659 to 1,231 s each on 16 vCPUs (AMD EPYC, Intel Xeon).", "r²SCAN+rVV10 elastic constants in VASP, 5 runs (101 atoms): 1,095 to 2,340 s each on 16 vCPUs (AMD EPYC, Intel Xeon)."]}